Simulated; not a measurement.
{"formula": "Ho2O2(SO4)", "space_group": "C2/c", "property": "large polarons", "method": {"name": "r²SCAN, by Fröhlich's model and Feynman's solution of it, from the band masses, the Born charges and the vibrations at Γ", "program": "our DFT code", "known_error": "In our tests on six simple semiconductors and halides, the electrons' coupling lay within 20% of the value that follows from measurements in five (listed by Devreese, arXiv:cond-mat/0004497) and was half of it in CuCl (whose measured phonon we took from memory), and holes, edges of d or f bands and compounds of Pb, Bi or Po weren't tested; none of those tests used our PAW files with 4f in the core."}, "notes": ["With 4f held in the core, the band edges are those of the other electrons, and the real crystal may have a 4f level between them.", "Masses are in electron masses, at the polar phonons' energy from each band edge, and α is the Fröhlich coupling. The model leaves out short-range forces, which can trap a carrier whatever its α.", "Here k is in the reciprocal vectors of the cell that is given.", "The remaining notes are on the crystal's structure and ground state.", "Ho is calculated as trivalent, with its 4f electrons held in the core, so their moment and levels are left out. Its PAW file is pslibrary's, regenerated with an added f projector that was set by agreement with VASP.", "The gap in r²SCAN is usually too narrow, but the 4f levels that are left out, above all Pr's and Tb's, can really lie inside a wide gap, and make the real one narrower still."], "structure": {"cell": {"a": 13.266, "b": 4.13, "c": 7.959, "beta": 108.04}, "sites": [["Ho", "8f", 0.1718, 0.0098, 0.0847], ["S", "4e", 0, 0.4449, 0.25], ["O", "8f", 0.0003, 0.2313, 0.4007], ["O", "8f", 0.0957, 0.3537, 0.7989], ["O", "8f", 0.245, 0.4801, 0.6229]], "relaxed_in": "r²SCAN", "starting_structure": "a calculated one from the Open Quantum Materials Database"}, "values": {"electron_frohlich_coupling": 3.54, "electron_polaron_binding_meV": 209, "electron_polaron_mass_m_e": 2.5, "hole_frohlich_coupling": 6.47, "hole_polaron_binding_meV": null, "hole_polaron_mass_m_e": null, "mean_longitudinal_polar_phonon_meV": 56}, "ground_state": {"method": "r²SCAN", "program": "our DFT code", "energy_above_hull_meV_per_atom": 0, "magnetic_order_without_4f_moments": "none"}, "notes_on_the_results": {"notes": ["ε∞ is 3.53 and ε₀ is 13.0, and 1/ε∞ − 1/ε₀, as a mean over directions, is 0.206. The longitudinal polar modes that screen most lie between 22 and 145 meV. One mean stands for them only roughly.", "Electrons, at Γ: the conductivity mass is 1.0, and α uses ⟨√m⟩² = 1.1. Summed over the polar modes, α is 3.54, and with a mean phonon of 56 meV the length √(ħ/2mω) is 7.8 Å. The polaron is bound by 209 meV, and its mass is 2.5. With the band's anisotropy, the coupling is taken to add to the polaron's mass as α = 3.91 would in a round band. By direction and band, the masses run from about 0.68 to 2.6 or more, so one mass stands for them only roughly.", "Holes, at a point near k = (0.48, 0.23, −0.45): the conductivity mass is 2.9, and α uses ⟨√m⟩² = 3.7, over 2 bands. Summed over the polar modes, α is 6.47, and with a mean phonon of 56 meV the length √(ħ/2mω) is 4.3 Å. The polaron is bound by 412 meV, and its mass is 250. With the band's anisotropy, the coupling is taken to add to the polaron's mass as α = 9.53 would in a round band. The bands' mixing, which is left out, would make the polaron heavier. By direction and band, the masses run from about 0.81 to 120 or more, so one mass stands for them only roughly. The polaron's binding and mass count as no value, since so strongly coupled a carrier may well trap itself and hop, which a large polaron's model doesn't describe. Another valley at Γ, 0.08 eV further from the gap, is left out."]}, "run_times": {"this_property": ["Our DFT code, r²SCAN DFPT Γ-point phonons, permittivity and Born charges with their ground state (18 atoms, 60 k-points): 9.3 min on 16 vCPUs (Intel Xeon).", "Our DFT code, r²SCAN single point with band energies, 2 runs (18 atoms, 60 k-points): 10 s (bands at 105 k-points) and 24 s (bands at 392 k-points) on 16 vCPUs (Intel Xeon).", "Our DFT code, r²SCAN single point with band energies, 2 runs (18 atoms, 60 k-points, bands at 5 k-points): 5 to 6 s each on 4 vCPUs (AMD EPYC).", "Together these used 2.6 vCPU-hours."]}}